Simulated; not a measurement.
{"material": "amorphous Ta₅₄Mg₃₇Hf₉ oxide", "family": "amorphous high-κ oxides", "design": {"base": "Ta", "second": "Hf", "second_percent": 9, "third": "Mg", "third_percent": 37, "fourth": null, "fourth_percent": 0, "nitrogen": 0}, "nominal_atomic_percent": {"Hf": 3.1, "Mg": 12.76, "O": 65.52, "Ta": 18.62}, "method": "One cell of this glass, which learned potentials quenched from the melt and DFT then relaxed. One cell's values scatter about the glass's. Springs kept the hot anions from pairing. So fast a quench leaves more disorder than a real glass has, and the composition may really crystallise or unmix. VASP then calculated the cells in r²SCAN+rVV10 at one k-point, without spin. A learned potential proposes how the ions follow a strain or a field, and directions in which it slides are pinned. That can leave one cell's modulus a fifth too high. The moduli are Voigt's averages, an upper bound. Neighbours are counted within 1.32 times the cation's usual distance to its three nearest anions, and their means are over the cations. The mean bond length averages each kind of bond's median. The formation energy is from the elements' crystals and molecules, with no correction. The electrons' responses are plain r²SCAN's. The spectrum is of independent electrons on a finer mesh, with the empty bands raised by HSE06's shift. Tauc's line is fitted where α is 30,000 to 200,000 per cm, and no gap is given where it ends well below the cells' lowest transitions. The index is at 633 nm, from ε∞ in a finite field, with that spectrum's dispersion.", "check_against_measurements": {"summary": "Against measurements on dense films and bulk glasses of oxides and oxynitrides, this method's mean error, and its root-mean-square error in a change, were: density 1% low and 5% (45 cases); Young's modulus 18% low and 21% (29 cases); index 1% high and 3% (34 cases); dielectric constant κ 3% low and 37% (76 cases); Tauc gap 13% low and 23% (31 cases, and 1 with no value). Over amorphous materials of all sorts, they were 1% high and 2% for 50 bond lengths, and 1% high and 13% for 53 coordination numbers. No formation energy or thermal conductivity was compared.", "properties": {"density": {"bar": "met", "least_change_taken_as_resolved": "12%"}, "Young's modulus": {"bar": "missed, with an error in a change of 21% (23% among films), against a bar of 11% and 64% for predicting no change", "least_change_taken_as_resolved": "26%"}, "refractive index": {"bar": "missed, with an error in a change of 4.1% among films, against a bar of 3.5% and 19% for predicting no change", "least_change_taken_as_resolved": "7%"}, "dielectric constant κ": {"bar": "missed, with an error in a change of 37% (45% among films), against a bar of 15% and 90% for predicting no change", "least_change_taken_as_resolved": "57%"}, "Tauc gap": {"bar": "missed, with an error in a change of 23%, against a bar of 9% and 39% for predicting no change", "least_change_taken_as_resolved": "26%"}, "mean bond length": {"bar": "missed, with an error in a change of 2.7% among films, against a bar of 2% and 22% for predicting no change", "least_change_taken_as_resolved": "4%"}, "mean coordination number": {"bar": "missed, with an error in a change of 13% (15% among films), against a bar of 10% and 69% for predicting no change", "least_change_taken_as_resolved": "17%"}}}, "atoms_in_the_cell": {"Hf": 3, "Mg": 12, "O": 63, "Ta": 18}, "density_g_per_cm3": 7.372, "youngs_modulus_gpa": 128.425, "mean_coordination": 5.818, "mean_bond_length_angstrom": 2.025, "formation_energy_ev_per_atom": -3.118, "static_dielectric_constant": 23.174, "refractive_index": 2.05, "tauc_gap_ev": 4.821, "bulk_modulus_gpa": 99.191, "shear_modulus_gpa": 50.001, "electronic_dielectric_constant": 4.053, "hse06_gap_between_levels_at_gamma_ev": 4.803, "failures": [], "structure_from_the_learned_potential": {"cubic_cell_side_angstrom": 10.54, "positions_angstrom": {"Hf": [[5.511, 2.069, 2.948], [4.188, 9.578, 4.611], [1.851, 6.902, 4.274]], "Mg": [[9.599, 6.81, 6.534], [4.783, 7.308, 2.209], [2.367, 9.529, 9.802], [0.546, 5.663, 1.33], [4.069, 7.085, 7.016], [7.986, 5.019, 4.329], [6.178, 1.685, 5.996], [4.11, 0.35, 0.897], [9.723, 10.32, 0.362], [0.369, 2.607, 0.272], [6.612, 2.768, 10.224], [10.174, 3.902, 5.596]], "O": [[0.423, 5.101, 7.181], [6.874, 2.9, 1.62], [9.393, 2.698, 7.041], [3.361, 7.917, 3.472], [0.273, 8.07, 7.665], [8.805, 9.105, 9.368], [0.171, 8.084, 5.046], [0.96, 6.146, 9.792], [4.794, 5.111, 2.541], [3.183, 4.987, 8.082], [9.998, 4.04, 1.347], [5.899, 8.962, 9.04], [3.088, 5.326, 4.739], [5.707, 0.516, 4.378], [7.78, 1.313, 3.277], [5.924, 0.388, 1.646], [10.296, 0.102, 6.431], [3.645, 0.276, 2.956], [3.853, 6.135, 0.346], [6.932, 3.67, 7.885], [1.266, 2.759, 5.442], [0.194, 9.955, 3.013], [8.189, 9.338, 4.395], [1.985, 0.309, 0.931], [6.267, 3.352, 4.554], [0.561, 7.227, 2.624], [8.609, 5.058, 6.246], [3.328, 8.014, 8.711], [2.186, 4.78, 2.208], [9.621, 1.501, 1.335], [8.632, 6.94, 4.048], [3.861, 3.053, 4.078], [8.54, 9.232, 1.839], [7.137, 0.337, 7.001], [5.882, 8.702, 3.359], [10.308, 0.963, 9.328], [4.934, 3.841, 9.903], [4.686, 2.594, 7.276], [2.106, 3.705, 10.395], [1.888, 2.462, 7.975], [1.843, 10.428, 7.819], [5.272, 8.271, 5.847], [3.894, 0.579, 9.434], [5.492, 6.267, 8.613], [7.902, 7.853, 6.645], [0.689, 5.135, 4.362], [8.981, 6.234, 8.57], [4.077, 8.837, 0.662], [0.619, 8.856, 10.424], [4.999, 5.285, 6.331], [9.132, 3.422, 3.998], [2.059, 10.17, 4.798], [9.354, 6.844, 0.631], [10.278, 3.633, 9.156], [6.312, 7.024, 0.735], [7.823, 5.066, 2.341], [4.171, 2.531, 1.47], [1.384, 2.271, 2.815], [7.802, 4.43, 10.012], [7.221, 0.993, 9.729], [2.516, 7.874, 6.019], [4.093, 0.13, 6.435], [6.322, 6.17, 4.408]], "Ta": [[9.682, 8.331, 3.251], [7.0, 7.89, 5.089], [3.617, 4.319, 0.954], [5.15, 4.468, 8.086], [1.976, 3.705, 4.038], [0.19, 1.508, 7.658], [10.159, 7.669, 9.414], [1.445, 4.659, 8.692], [3.463, 1.222, 7.781], [7.301, 10.095, 8.631], [8.743, 4.385, 8.082], [1.18, 9.326, 6.309], [4.961, 4.783, 4.453], [1.748, 0.457, 2.764], [4.72, 7.646, 9.88], [7.772, 5.841, 0.721], [7.154, 10.16, 2.848], [8.731, 2.917, 2.261]]}}, "structure_relaxed_by_dft": {"cubic_cell_side_angstrom": 10.468, "positions_angstrom": {"Hf": [[5.401, 2.04, 3.002], [4.203, 9.519, 4.602], [1.909, 6.859, 4.282]], "Mg": [[9.609, 6.767, 6.268], [4.96, 7.241, 2.294], [2.269, 9.586, 9.65], [0.635, 5.605, 1.326], [4.153, 7.185, 7.034], [7.854, 5.001, 4.249], [6.333, 1.855, 5.999], [4.127, 0.304, 0.906], [9.508, 10.298, 0.266], [0.328, 2.585, 0.251], [6.444, 2.59, 10.236], [10.012, 3.907, 5.591]], "O": [[0.223, 5.128, 7.245], [6.751, 2.871, 1.661], [9.204, 2.69, 6.972], [3.49, 7.792, 3.525], [0.252, 7.969, 7.587], [8.729, 8.99, 9.259], [0.21, 7.989, 4.954], [0.939, 6.1, 9.766], [4.737, 5.049, 2.521], [3.116, 4.932, 7.949], [9.888, 4.092, 1.236], [5.814, 8.839, 8.889], [3.037, 5.23, 4.812], [5.709, 0.564, 4.418], [7.776, 1.4, 3.347], [5.929, 0.433, 1.658], [10.196, 0.129, 6.328], [3.655, 0.297, 2.955], [3.774, 6.059, 0.335], [6.832, 3.601, 7.686], [1.154, 2.705, 5.532], [0.22, 9.736, 2.812], [8.295, 9.213, 4.242], [2.04, 0.323, 0.873], [6.245, 3.396, 4.542], [0.783, 7.132, 2.59], [8.445, 5.109, 6.253], [3.252, 8.01, 8.752], [2.152, 4.653, 2.28], [9.484, 1.532, 1.277], [8.636, 6.832, 3.972], [3.806, 3.031, 4.115], [8.43, 9.253, 1.692], [7.116, 0.319, 6.861], [5.921, 8.723, 3.378], [10.204, 0.934, 9.202], [4.845, 3.762, 9.821], [4.602, 2.61, 7.142], [2.03, 3.708, 10.356], [1.871, 2.476, 7.975], [1.789, 10.389, 7.733], [5.346, 8.273, 5.839], [3.903, 0.571, 9.364], [5.428, 6.211, 8.592], [7.947, 7.833, 6.604], [0.674, 5.119, 4.455], [8.761, 6.141, 9.015], [4.241, 8.732, 0.832], [0.579, 8.858, 10.358], [5.039, 5.374, 6.289], [9.085, 3.497, 3.942], [2.01, 10.08, 4.681], [9.356, 6.972, 0.982], [10.187, 3.538, 9.061], [6.36, 6.871, 0.672], [7.743, 5.003, 2.212], [4.108, 2.46, 1.457], [1.291, 2.193, 2.893], [7.668, 4.172, 9.916], [7.146, 0.885, 9.614], [2.579, 7.902, 6.012], [4.01, 0.083, 6.385], [6.242, 6.214, 4.252]], "Ta": [[9.624, 8.112, 2.9], [7.043, 7.874, 5.021], [3.595, 4.262, 0.998], [5.085, 4.432, 8.021], [1.903, 3.643, 4.099], [0.164, 1.545, 7.548], [10.134, 7.62, 9.348], [1.421, 4.593, 8.647], [3.433, 1.214, 7.711], [7.237, 9.938, 8.465], [8.623, 4.339, 8.068], [1.122, 9.259, 6.191], [4.901, 4.785, 4.465], [1.734, 0.4, 2.717], [4.664, 7.581, 9.89], [7.863, 5.768, 0.558], [7.193, 10.175, 2.856], [8.613, 2.969, 2.223]]}}, "run_times": ["melt and quench on the learned potential PET-MAD-S 1.6, 6 runs (96 to 98 atoms): 4,816 to 7,177 s each on 4 vCPUs (AMD EPYC).", "r²SCAN+rVV10 relaxation in VASP, 6 runs (96 to 98 atoms): 279 to 1,272 s each on 16 vCPUs (AMD EPYC, Intel Xeon).", "r²SCAN response to a field in VASP, 4 runs (96 to 98 atoms): 953 to 1,826 s each on 16 vCPUs (AMD EPYC, Intel Xeon).", "r²SCAN+rVV10 force constants in VASP, 4 runs (96 to 98 atoms): 474 to 863 s each on 16 vCPUs (AMD EPYC, Intel Xeon).", "r²SCAN+rVV10 elastic constants in VASP, 6 runs (96 to 98 atoms): 735 to 1,141 s each on 16 vCPUs (AMD EPYC, Intel Xeon).", "HSE06 levels in VASP, 4 runs (96 to 98 atoms): 103 to 222 s each on 16 vCPUs (AMD EPYC).", "r²SCAN optical spectrum in VASP, 4 runs (96 to 98 atoms): 419 to 1,370 s each on 16 vCPUs (AMD EPYC, Intel Xeon)."]}